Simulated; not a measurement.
{"formula": "Rb2CuVS4", "space_group": "Fddd", "property": "relaxed structure and ground state", "method": {"name": "optB86b-vdW", "program": "VASP 6.6.1", "in_general": "The crystal is relaxed with density functional theory in VASP, a plane-wave PAW code, using optB86b-vdW, a nonlocal van der Waals functional, with spin. DFT starts from a learned potential's guess (PET-MAD or PET-OMat) where that lies near the starting structure, and from the starting structure too where the guess goes far. A few collinear magnetic orders are tried wherever a moment survives, and the relaxation keeps the starting symmetry unless such an order lowers it. All this is at 0 K, for perfectly ordered crystals, without zero-point energy, spin–orbit coupling or a Hubbard U. VASP gives the energies, forces and stresses, and our own optimiser moves the atoms and the cell, with the stress corrected for the finite cutoff."}, "values": {"volume_Å3_per_atom": 25.91, "density_g_per_cm3": 3.31, "formation_energy_eV_per_atom": -1.105, "band_gap_eV": 1.26, "least_direct_gap_eV": 1.54, "magnetic_order": "none"}, "structure": {"origin_choice": 2, "cell": {"a": 5.416, "b": 13.205, "c": 23.185}, "sites": [["Rb", "16g", 0.125, 0.125, 0.4463], ["Cu", "8a", 0.125, 0.125, 0.125], ["V", "8b", 0.125, 0.125, 0.625], ["S", "32h", 0.1065, 0.2794, 0.929]], "relaxed_in": "optB86b-vdW", "starting_structure": "a measured one from the Crystallography Open Database", "before_relaxation": {"space_group": "Fddd", "origin_choice": 2, "cell": {"a": 5.448, "b": 13.31, "c": 23.431}, "sites": [["Rb", "16g", 0.125, 0.125, 0.4469], ["Cu", "8a", 0.125, 0.125, 0.125], ["V", "8b", 0.125, 0.125, 0.625], ["S", "32h", 0.105, 0.2802, 0.9284]]}}, "measured": ["Measured at 293 K: a = 5.448 Å, b = 13.310 Å and c = 23.431 Å (Rumpf et al., European Journal of Solid State and Inorganic Chemistry 34, 1187, 1997; COD 4030899). The relaxed volume is 2.4% smaller. In the measured cell, the relaxed fractional coordinates put every atom within 0.02 Å of its measured place."], "notes_on_the_results": {"notes": ["Relaxed Rb₂CuVS₄: space group Fddd, 16 atoms in the primitive cell, 25.91 Å³ per atom, 3.31 g/cm³", "Neighbours: Rb has 8 S at 3.33 to 3.55 Å. Cu has 4 S at 2.30 Å and 2 V at 2.71 Å [CuS₄ tetrahedron, angles 101 to 114°]. V has 4 S at 2.18 Å and 2 Cu at 2.71 Å [VS₄ tetrahedron]. S has 1 V at 2.18 Å, 1 Cu at 2.30 Å (V–S–Cu 74°) and 4 Rb at 3.33 to 3.55 Å. The shortest Rb–Cu distance is 3.93 Å and Rb–V 3.93 Å.", "Formation energy: −1.105 eV per atom, from bcc Rb (space group Im-3m), fcc Cu (space group Fm-3m), bcc V (space group Im-3m) and orthorhombic S₈ (space group Fddd).", "Magnetism: no moments survive from a start with parallel spins.", "Band gap (optB86b-vdW): 1.26 eV, indirect, from a point near k = (0.51, 0, 0.27) to a point near k = (0, 0, 0.67). The least direct gap is 1.54 eV, at a point near k = (0.47, 0, 0). Here k is in the reciprocal axes of the conventional cell."]}, "run_times": {"this_calculation": ["VASP, optB86b-vdW single point, 2 runs (16 atoms): 77 s (15 k-points, spin-polarised, light settings) and 2.2 min (81 k-points) on 32 vCPUs (AMD EPYC).", "The learned potential PET-OMat, finite-difference Hessian to precondition DFT's relaxation (16 atoms): 10 s on 4 vCPUs (AMD EPYC).", "VASP, optB86b-vdW relaxation (16 atoms, 15 k-points, 4 steps): 2.3 min on 32 vCPUs (AMD EPYC).", "VASP, optB86b-vdW single point with band energies (16 atoms, 20 k-points, bands at 79 k-points): 5.4 min on 32 vCPUs (AMD EPYC).", "Together these used 6.0 vCPU-hours."]}}